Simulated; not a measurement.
{"formula": "NbRuPtZn", "space_group": "I-4m2", "property": "Mössbauer parameters", "of": {"nucleus": "99Ru"}, "method": {"name": "r²SCAN", "program": "dft", "known_error": "In our tests its isomer shifts missed 11 measured ones by 0.06 mm/s on average, of a range of 1.9."}, "notes": ["The parameters are for atoms at rest. Velocities are for the γ ray of 89.4 keV. The coupling is eQVzz, for the excited level's tabulated quadrupole moment Q of +231 mb (Stone, IAEA, INDC(NDS)-0833, 2021).", "The isomer shift is against Ru metal, from the density at the nucleus by a straight line that is fitted to the measured shifts of 11 sites. Four of those are complex ions, which we calculated in salts of our own choice. We haven't compared this nucleus's calculated couplings with measured ones.", "Spin–orbit coupling is left out, which can move the gradients at and beside Pt. In our tests it moved some heavy elements' by next to nothing, and Bi's in Bi₂Se₃ by over half."], "values": {"sites": {"Ru": {"isomer_shift_mm_per_s": -0.29, "quadrupole_coupling_mm_per_s": 0.19, "Vzz_1e21_V_per_m2": 2.46, "asymmetry": 0, "Vzz_axis": "along c"}}}, "structure": {"cell": {"a": 4.075, "c": 7.193}, "sites": [["Nb", "2a", 0, 0, 0], ["Ru", "2c", 0, 0.5, 0.25], ["Pt", "2d", 0, 0.5, 0.75], ["Zn", "2b", 0, 0, 0.5]], "relaxed_in": "r²SCAN", "starting_structure": "a calculated one from the Alexandria database"}, "ground_state": {"method": "r²SCAN", "program": "dft", "energy_above_hull_meV_per_atom": 12, "magnetic_order": "none"}, "notes_on_the_results": {"notes": ["By Löwdin's projections, Ru's d orbitals hold 7.55 electrons, and dxy + dx²−y² − (dxz + dyz)/2 − dz² is −0.07, with z along the axis of Vzz. These counts move charge from anions to cations, so they compare only between sites with like neighbours, and to about 0.03 electron. A positive imbalance makes Vzz more positive, but uneven p orbitals, which aren't counted, often outweigh it."]}, "run_times": {"this_property": ["r²SCAN single point with electric field gradients (4 atoms, 18,000 k-points): 26 s on 16 vCPUs (AMD EPYC).", "r²SCAN single point with electric field gradients (4 atoms, 6,400 k-points): 41 s on 4 vCPUs (AMD EPYC).", "r²SCAN single point (4 atoms, 3,456 k-points): 31 s on 4 vCPUs (AMD EPYC).", "Together these used 12 vCPU-minutes."]}}